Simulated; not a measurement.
{"formula": "Mg5Au4Al4", "space_group": "I4/m", "property": "Bader charges", "method": {"name": "r²SCAN, with Bader's analysis of the density", "program": "our DFT code", "known_error": "In our tests on over 100 crystals, our DFT code's and VASP's mean charges of an element differed by 0.01 e in the median, and by about 0.3 e at most, in perchlorates, where our DFT code's match a calculation with all the electrons."}, "notes": ["Sites are numbered by element in the order of the structure's list, and are given only where an element's atoms differ by 0.05 e or more.", "A Bader charge is not an oxidation state: in a salt it's usually smaller, and in an alloy it also counts how the atoms share the space.", "Our own script averages the atoms' charges, and gives any maximum of the density on a bond between two like atoms of a non-metal or metalloid to those atoms.", "Electrons between the atoms, as in an electride, count as an atom's unless the density has a maximum there.", "The values leave out spin–orbit coupling."], "values": {"mean_charges_e": {"Mg": 1.56, "Au": -3.09, "Al": 1.13}, "charges_of_unlike_sites_e": {"Mg1": 1.49, "Mg2": 1.58}, "mean_basin_volumes_Å3": {"Mg": 6.9, "Au": 39.7, "Al": 11.3}}, "structure": {"cell": {"a": 10.886, "c": 4.025}, "sites": [["Mg", "2a", 0, 0, 0], ["Mg", "8h", 0.2993, 0.3673, 0], ["Au", "8h", 0.057, 0.2444, 0], ["Al", "8h", 0.105, 0.5785, 0]], "relaxed_in": "r²SCAN", "starting_structure": "a calculated one from the Alexandria database"}, "ground_state": {"method": "r²SCAN", "program": "our DFT code", "energy_above_hull_meV_per_atom": 61, "magnetic_order": "none"}, "run_times": {"this_property": ["Our DFT code, r²SCAN single point with Bader charges (13 atoms, 375 k-points): 13 s on 16 vCPUs (AMD EPYC)."]}}